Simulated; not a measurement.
{"formula": "TiMo", "space_group": "Amm2", "property": "orbital make-up of the electronic states", "method": {"name": "r²SCAN, with Löwdin's projections of the states", "program": "our DFT code", "known_error": "In our tests on 61 crystals, our DFT code and VASP agreed within 0.05 eV on a centre and 1 point on a share nine times in ten, but another choice of orbitals often changes a share by 10 to 60% of itself, and typically moves a centre by 0.1 eV, or by 0.3 for an early metal's d and 0.7 for a metal's p."}, "notes": ["Our DFT code projects the states on free atoms' orbitals, made orthogonal by Löwdin's method, and our own script averages over energy, so counts and shares are approximate.", "A shell's centre is the mean energy of the middle 80% of its filled states, over all its element's atoms, and its marks are the means around their 10% and 90% points. Its count includes its share of the bonds, so a formally empty shell has one too.", "Energies are from the Fermi level, and states are counted down to −17 eV. A shell may have gaps between its marks, so its centre is a mean and needn't be a level. Weight in a distant band can pull a mark far out, and the centre too.", "Densities of states are of both spins, and are converged to about 5%, except beside narrow peaks and in dips. Those at the Fermi level are averaged over about 0.1 eV, so beside a steep edge they take in its tail.", "The rest of the states lies in shells that aren't named, such as most elements' outer s, or in no orbital, as between the atoms. Most metals' empty p shells aren't projected on, so their neighbours' counts and shares take in part of that weight."], "values": {"filled_shells": {"Ti 3d": {"electrons_per_atom": 2.9, "centre_eV": -1.46, "lower_mark_eV": -3.2, "upper_mark_eV": -0.3}, "Mo 4d": {"electrons_per_atom": 5.4, "centre_eV": -2.08, "lower_mark_eV": -3.6, "upper_mark_eV": -0.6}}, "states_at_the_fermi_level_per_eV_per_atom": 0.95, "mean_states_per_eV_per_atom_in_ranges_from_the_fermi_level": {"−1.5 to 0 eV": 1.28, "−0.3 to 0 eV": 1.09, "0 to 0.3 eV": 1.06, "0 to 1.5 eV": 0.76}, "shares_at_the_fermi_level_percent": {"Ti 3d": 53, "Mo 4d": 31, "the rest": 16}, "states_at_the_fermi_level_per_eV_per_atom_of_its_element": {"Ti 3d": 1.01, "Mo 4d": 0.58}}, "structure": {"cell": {"a": 4.433, "b": 6.411, "c": 8.964}, "sites": [["Ti", "2a", 0, 0, 0], ["Ti", "2b", 0.5, 0, 0.2295], ["Ti", "4d", 0, 0.2292, 0.7378], ["Mo", "2a", 0, 0, 0.4809], ["Mo", "2b", 0.5, 0, 0.7421], ["Mo", "4e", 0.5, 0.2459, 0.4876]], "relaxed_in": "r²SCAN", "starting_structure": "a calculated one from the Open Quantum Materials Database"}, "ground_state": {"method": "r²SCAN", "program": "our DFT code", "energy_above_hull_meV_per_atom": 43, "magnetic_order": "none"}, "notes_on_the_results": {"notes": ["Within 1.5 eV of the Fermi level the density of states, per eV and atom and averaged over about 0.1 eV, is highest (1.49) at −1.25 eV. Within 1.5 eV of the Fermi level it is lowest (0.34) at +0.90 eV.", "The remaining notes are on the crystal's structure and ground state.", "Another structure of this formula, one from Alexandria in space group Imma, lies 37 meV per atom below the crystal."]}, "run_times": {"this_property": ["Our DFT code, r²SCAN single point with density of states (8 atoms, 392 k-points, 2,535-point k-mesh for the density of states): 40 s on 16 vCPUs (Intel Xeon)."]}}